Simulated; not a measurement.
{"formula": "FeSn", "space_group": "P6/mmm", "property": "plasma frequency and Fermi velocity", "method": {"name": "r²SCAN", "program": "The DFT code and BoltzTraP2 26.3.1", "known_error": "In our tests on 28 metals, its plasma frequencies missed the measured ones by 13% in the median and were mostly too high, most of all in the magnets Fe and FeSn, at 1.7 and 2.6 times the measured."}, "notes": ["BoltzTraP2 interpolated the bands from 160 irreducible k-points. The sums over the Fermi surface are at 300 K, without spin–orbit coupling. The plasma frequency is Drude's, unscreened. All electrons are taken to have one mean free path λ, which isn't calculated. Correlations that make electrons heavier are left out.", "These are the figures of the magnetic order that is given, and can change much with that order.", "The remaining notes are on the crystal's structure and ground state.", "r²SCAN puts the magnetic metals Cr, Fe and Co too low in energy beside many of their compounds, so one that has been made can seem unstable, most of all where that element is among its competing phases. r²SCAN puts grey tin, the reference for Sn, about 0.1 eV per atom too far below white tin, the metal (against the real difference in Mehl et al., arXiv:2010.07168). So a metal's formation energy can be about 0.1 eV too high for each Sn atom, as our fit to measured intermetallics also finds, with a wide scatter. That changes its energy above the hull only where elemental Sn is a competing phase.", "r²SCAN can give a metal moments that are too large, or that the real one lacks, and can choose the wrong order."], "structure": {"cell": {"a": 5.31, "c": 4.515}, "sites": [["Fe", "3f", 0.5, 0, 0], ["Sn", "1a", 0, 0, 0], ["Sn", "2d", "1/3", "2/3", 0.5]], "relaxed_in": "r²SCAN", "starting_structure": "a measured one from the Crystallography Open Database"}, "values": {"plasma_frequency_eV": 4.89, "rms_fermi_velocity_1e5_m_per_s": 6.15, "resistivity_times_mean_free_path_1e-16_ohm_m2": 14.1, "lowest_plasma_frequency_eV": 4.5, "highest_plasma_frequency_eV": 5.57, "resistivity_times_mean_free_path_along_best_axis_1e-16_ohm_m2": 10.4, "resistivity_times_mean_free_path_along_worst_axis_1e-16_ohm_m2": 17.1, "spin_polarisation_of_current_percent": 59}, "measured": ["The measured plasma energy is 2.38 eV, along c, by optical reflectivity, on a single crystal (Ebad-Allah et al., arXiv:2404.12111, 2024).", "The measured plasma energy is 1.62 eV, in the basal plane, by optical reflectivity, on a single crystal (Ebad-Allah et al., arXiv:2404.12111, 2024).", "Measured: plasma energy 2.38 eV (single crystal, along c)."], "ground_state": {"method": "r²SCAN", "program": "dft", "energy_above_hull_meV_per_atom": 69, "magnetic_order": "ferromagnetic"}, "notes_on_the_results": {"notes": ["The plasma frequency is 4.50 eV in the ab plane and 5.57 along c, with a root mean square of 4.89.", "The resistivity times λ is 17.1 × 10⁻¹⁶ Ω m² in the ab plane and 10.4 along c, with a harmonic mean of 14.1.", "The mean plasma frequency is 4.36 eV for the majority spin and 2.21 eV for the minority spin, which add in squares. In these sums the two spins have 0.24 and 0.20 states per eV and atom, with root-mean-square velocities of 7.44 and 4.11 × 10⁵ m/s. With one relaxation time, the current's spin polarisation is 59%, in favour of the majority spin."]}, "run_times": {"this_property": ["r²SCAN single point with band energies, 3 runs (6 atoms, 1,200 k-points, spin-polarised): from 14 s (bands at 72 k-points) to 26 s (bands at 320 k-points) on 16 vCPUs (AMD EPYC), summing to 56 s.", "BoltzTraP2, band interpolation and Boltzmann transport, 2 runs (6 atoms, 12 bands): 30 s (72 irreducible k-points) and 30 s (160 irreducible k-points) on 4 vCPUs (AMD EPYC).", "Together these used 19 vCPU-minutes."]}}